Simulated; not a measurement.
{"formula": "In4Se5S", "space_group": "C2/m", "property": "optical response and colour of a metal", "method": {"name": "r²SCAN+rVV10", "program": "dft", "known_error": "In our tests on 21 metals, its reflectance near 633 nm missed the measured one by 4 percentage points in the median, but by 19 to 28 in copper, TiN and AuAl₂, and in an earlier test by 38 in VN."}, "notes": ["The spectrum is that of independent particles, without local fields or spin–orbit coupling. The free electrons' damping isn't calculated, but taken as 0.1 eV. The transitions between bands are smeared by 0.1 eV, and their lifetimes, which would smooth peaks and dips, are left out.", "A reflectance is a flat surface's at normal incidence, and the colour is that of its mirror reflection in daylight. They and ε are means over polarisations. The film is free-standing and has that mean ε, and the sunlight is AM1.5G. The sphere is far smaller than the wavelength, and a value for a range is a mean over photon energy."], "caution": "Some of these results are doubtful; see the notes after them.", "values": {"unscreened_plasma_energy_of_free_electrons_eV": null, "polarisation_of_plasmon_and_onset": "none, as they are those of the mean ε", "lowest_plasmon_eV": null, "interband_onset_eV": 0.54, "reflectance_percent": {"450 nm": 36, "550 nm": 32, "633 nm": 30, "650 nm": 30}, "permittivity_at_633_nm": {"ε1": 11, "ε2": 2.8}, "interband_ε2": {"0.5 eV": 0.77, "0.75 eV": 1.5, "1 eV": 2.1, "1.25 eV": 3.2, "1.5 eV": 3.3, "2 eV": 2.8, "3 eV": 9.1, "5 eV": 9.6}, "colour_CIELAB": {"L*": 63, "a*": 0, "b*": -5, "C*": 5}, "sunlight_absorbed_by_an_opaque_piece_percent": 68, "daylight_through_a_10_nm_film_percent": 55, "width_of_hyperbolic_range_eV": 0.0, "absorption_of_a_small_sphere_in_water_um2_per_um3": {"400 to 700 nm": 4.7, "700 to 1350 nm": 1.9}, "mean_interband_ε2_from_800_to_2500_nm": 2.3}, "structure": {"cell": {"a": 16.922, "b": 3.912, "c": 7.914, "beta": 106.48}, "sites": [["In", "4i", 0.1716, 0, 0.6199], ["In", "4i", 0.4952, 0, 0.2397], ["Se", "2a", 0, 0, 0], ["Se", "4i", 0.3334, 0, 0.1505], ["Se", "4i", 0.3399, 0, 0.6305], ["S", "2c", 0, 0, 0.5]], "relaxed_in": "r²SCAN+rVV10", "starting_structure": "a calculated one from the Alexandria database"}, "ground_state": {"method": "r²SCAN+rVV10", "program": "dft", "energy_above_hull_meV_per_atom": 65, "magnetic_order": "none"}, "notes_on_the_results": {"notes": ["In this method it is a semimetal, whose few free carriers depend on how the Fermi level is smeared. Their plasma energy comes out about 0.2 eV, which is too rough to count as a value, and the plasmon gets none either.", "Up to 8 eV, the mean ε₂ of the transitions between bands has a local peak of 12 at 3.4 eV. It first reaches 1 at 0.54 eV.", "The absorption of a small sphere of it in water has no strong, clear peak between 0.5 and 5 eV, but rises to 39 μm² per μm³ by 5 eV. The sphere's plasmon needs ε₁ near −3.5 and a small ε₂.", "From 5.43 eV to 6.44 eV, ε₁ is negative for one polarisation and positive for another. But to count as hyperbolic it has to be larger in size than ε₂ in both, and no such range is 0.05 eV wide. Within that stretch it comes nearest at 5.76 eV, where ε is −1.0 + 9.5i along b and 1.0 + 9.2i nearly perpendicular to the ab plane.", "The remaining notes are on the crystal's structure and ground state.", "The ground state's bands, in r²SCAN+rVV10, touch or overlap only slightly, and that functional can close a real gap."]}, "run_times": {"this_property": ["r²SCAN+rVV10 single point with independent-particle optics (10 atoms, 288 k-points, 70 empty bands): 19 min on 16 vCPUs (AMD EPYC)."]}}